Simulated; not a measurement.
{"formula": "Yb2CuGe6", "space_group": "Amm2", "property": "orbital make-up of the electronic states", "method": {"name": "r²SCAN, with Löwdin's projections of the states", "program": "our DFT code", "known_error": "In our tests on 61 crystals, our DFT code and VASP agreed within 0.05 eV on a centre and 1 point on a share nine times in ten, but another choice of orbitals often changes a share by 10 to 60% of itself, and typically moves a centre by 0.1 eV, or by 0.3 for an early metal's d and 0.7 for a metal's p."}, "notes": ["Our DFT code projects the states on free atoms' orbitals, made orthogonal by Löwdin's method, and our own script averages over energy, so counts and shares are approximate.", "A shell's centre is the mean energy of the middle 80% of its filled states, over all its element's atoms, and its marks are the means around their 10% and 90% points. Its count includes its share of the bonds, so a formally empty shell has one too.", "Energies are from the Fermi level, and states are counted down to −12 eV, or −17 for Yb 5d, Ge 4s and Ge 4p. A shell may have gaps between its marks, so its centre is a mean and needn't be a level. Weight in a distant band can pull a mark far out, and the centre too.", "Densities of states are of both spins, and are converged to about 5%, except beside narrow peaks and in dips. Those at the Fermi level are averaged over about 0.1 eV, so beside a steep edge they take in its tail.", "The rest of the states lies in shells that aren't named, such as most elements' outer s, or in no orbital, as between the atoms. Most metals' empty p shells aren't projected on, so their neighbours' counts and shares take in part of that weight.", "The d shell of Yb is wide enough to take in part of the neighbours' states, so its weight in the filled states and at the Fermi level can be too high.", "These states are calculated without spin–orbit coupling, which would split Yb 4f.", "The remaining notes are on the crystal's structure and ground state.", "A real form can lie above another if it is made at high pressure or temperature. DFT can also misrank two forms, as r²SCAN puts rutile above anatase, and hcp Co above bcc.", "r²SCAN binds trivalent Yb too weakly, by about 0.6 eV for each Yb atom beyond its usual error, and divalent YbCl₂ by 0.4, in our tests against measurement. It also puts Yb's filled 4f levels too high, which narrows the gap of a compound of divalent Yb or closes it."], "caution": "The crystal's structure or ground state is in some doubt; see the notes after the results.", "values": {"filled_shells": {"Yb 5d": {"electrons_per_atom": 2.1, "centre_eV": -3.96, "lower_mark_eV": -10.1, "upper_mark_eV": -0.5}, "Yb 4f": {"electrons_per_atom": 13.7, "centre_eV": -0.35, "lower_mark_eV": -0.5, "upper_mark_eV": -0.2}, "Cu 3d": {"electrons_per_atom": 9.7, "centre_eV": -4.15, "lower_mark_eV": -5.1, "upper_mark_eV": -2.8}, "Ge 4s": {"electrons_per_atom": 1.3, "centre_eV": -8.51, "lower_mark_eV": -11.4, "upper_mark_eV": -3.5}, "Ge 4p": {"electrons_per_atom": 2.7, "centre_eV": -3.24, "lower_mark_eV": -8.2, "upper_mark_eV": -0.8}}, "states_at_the_fermi_level_per_eV_per_atom": 0.58, "mean_states_per_eV_per_atom_in_ranges_from_the_fermi_level": {"−1.5 to 0 eV": 2.4, "−0.3 to 0 eV": null, "0 to 0.3 eV": 0.38, "0 to 1.5 eV": 0.3}, "shares_at_the_fermi_level_percent": {"Yb 4f": 47, "Ge 4p": 32, "Yb 5d": 15, "Ge 4s": 4, "Cu 3d": 2, "the rest": 2}, "states_at_the_fermi_level_per_eV_per_atom_of_its_element": {"Yb 5d": 0.38, "Yb 4f": 1.21, "Cu 3d": 0.086, "Ge 4s": 0.032, "Ge 4p": 0.27}}, "structure": {"cell": {"a": 4.074, "b": 3.983, "c": 21.533}, "sites": [["Yb", "2a", 0, 0, 0], ["Yb", "2a", 0, 0, 0.3354], ["Cu", "2b", 0.5, 0, 0.5562], ["Ge", "2a", 0, 0, 0.6164], ["Ge", "2a", 0, 0, 0.7312], ["Ge", "2b", 0.5, 0, 0.1176], ["Ge", "2b", 0.5, 0, 0.2328], ["Ge", "2b", 0.5, 0, 0.4477], ["Ge", "2b", 0.5, 0, 0.8781]], "relaxed_in": "r²SCAN", "starting_structure": "a calculated one from the Materials Project"}, "ground_state": {"method": "r²SCAN", "program": "our DFT code", "energy_above_hull_meV_per_atom": 68, "magnetic_order": "none"}, "notes_on_the_results": {"notes": ["No value is given for the mean density of states from −0.3 to 0 eV, since the k-mesh may be too coarse for it.", "Within 1.5 eV of the Fermi level the density of states, per eV and atom and averaged over about 0.1 eV, is highest (12.19) at −0.35 eV. It stays above half of that from −0.47 to −0.23 eV. Within 1.5 eV of the Fermi level it is lowest (0.25) at +0.80 eV.", "The remaining notes are on the crystal's structure and ground state.", "Another structure of this formula, one from the Materials Project in space group C2/m, lies 63 meV per atom below the crystal."]}, "run_times": {"this_property": ["Our DFT code, r²SCAN single point with density of states (9 atoms, 9×9×9 k-mesh, 4,624-point k-mesh for the density of states): 98 s on 16 vCPUs (AMD EPYC)."]}}